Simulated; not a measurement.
{"formula": "PdGe", "space_group": "Pnma", "property": "lattice thermal conductivity", "of": {"temperature_K": 300}, "method": {"name": "the phonons' Boltzmann equation with three-phonon, four-phonon and isotope scattering but none by electrons, and wave-like tunnelling between branches, on forces from r²SCAN", "program": "The DFT code, phono3py 4.13 and FourPhonon 1.3, with our own scripts for the force constants", "known_error": "In our test on six metals, against the lattice's part in published calculations that have the electrons' scattering, three came within 15% and three were about 2 to 4 times too high, and four carbides and nitrides that we checked for their high values were 4 to 9 times too high."}, "notes": ["The conductivity is a mean over directions, for the perfect lattice as it is at 0 K, whether or not that survives to this temperature.", "The force constants were fitted to the forces in 140 randomly displaced supercells, without the long-range forces of Born charges, which need a gap.", "In r²SCAN the crystal has no gap, or one of under 0.1 eV. Heat that electrons carry, which is most of a good metal's, is left out, and so is their scattering of phonons. In our test, InAs, InSb and black phosphorus, whose calculated gaps are under 0.1 eV, came within 13% of their measured conductivities. Cu, TiC and θ-TaN came within 15% of the lattice's part in published calculations that have that scattering, but W was 4 times as high. Al was about 2 to 3.5 times as high as published even without it. TiN, HfN, TaC and NbC, which were checked for their high values, were 4 to 9 times as high as published lattice parts.", "The strongest bonds set the cubic forces' share, which says little of a loosely held atom.", "The carriers' medians are weighted by the heat that each mode carries, and that of the free path needn't be the product of the other two. These medians follow whichever modes still carry the heat, so more scattering can raise them.", "Branches are counted from the lowest at each wavevector.", "The phonons' mesh has 1,215 wavevectors, and a listed mode's share of the heat is that of all its equivalent wavevectors together. The modes nearest Γ also stand for the longer waves that the mesh misses, so their shares, and those of the lowest frequencies, depend on the mesh.", "Tunnelling between branches is in the conductivity, and is left out of the shares of the heat and of the medians. Tunnelling isn't calculated again for any figure in grains, with one isotope or without four-phonon scattering.", "The grains' walls are taken to scatter every phonon.", "The heat capacity and the diffusivity too are the vibrations' alone.", "The supercells' electrons are smeared by 0.2 eV, which weakens any anomaly that comes from the Fermi surface.", "Wavevectors q are in the reciprocal axes of the conventional cell."], "values": {"conductivity_W_per_m_K": 3.8, "conductivity_by_axis_W_per_m_K": {"a": 3.9, "b": 3.7, "c": 3.9}, "isotopically_pure_conductivity_W_per_m_K": 3.9, "conductivity_in_100_nm_grains_W_per_m_K": 2.7, "lattice_thermal_diffusivity_mm2_per_s": 1.6, "isochoric_heat_capacity_MJ_per_m3_K": 2.45, "heat_carriers": {"median_free_path_nm": 21, "median_speed_km_per_s": 2.2, "median_lifetime_ps": 8.3, "percent_of_heat_capacity_that_carries_half_the_heat": 1.1}, "frequency_below_which_heat_is_carried_cm-1": {"50%": 52, "90%": 124}, "percent_of_heat_by_frequency_cm-1": {"0 to 20": 10, "20 to 40": 27, "40 to 60": 21, "60 to 80": 17, "80 to 100": 9, "100 to 120": 5, "120 to 140": 5, "140 to 160": 3, "over 160": 4}, "percent_of_heat_by_branch": {"1": 28, "2": 18, "3": 29, "4": 5, "5": 2, "6": 2, "7 to 24": 16}, "modes_that_carry_the_most_heat": [{"branch": 3, "at": "q = (0, 1/15, 0)", "equivalent_wavevectors": 2, "frequency_cm-1": 25, "speed_km_per_s": 4.0, "lifetime_ps": 87, "percent_of_heat": 3.6}, {"branch": 3, "at": "q = (1/9, 0, 0)", "equivalent_wavevectors": 2, "frequency_cm-1": 30, "speed_km_per_s": 4.5, "lifetime_ps": 60, "percent_of_heat": 3.4}, {"branch": 3, "at": "q = (0, 0, 1/9)", "equivalent_wavevectors": 2, "frequency_cm-1": 27, "speed_km_per_s": 4.5, "lifetime_ps": 60, "percent_of_heat": 3.0}, {"branch": 3, "at": "q = (1/9, 0, 1/9)", "equivalent_wavevectors": 4, "frequency_cm-1": 43, "speed_km_per_s": 4.7, "lifetime_ps": 23, "percent_of_heat": 2.3}, {"branch": 3, "at": "q = (0, 1/15, 1/9)", "equivalent_wavevectors": 4, "frequency_cm-1": 40, "speed_km_per_s": 4.5, "lifetime_ps": 23, "percent_of_heat": 2.0}, {"branch": 3, "at": "q = (1/9, 1/15, 1/9)", "equivalent_wavevectors": 8, "frequency_cm-1": 52, "speed_km_per_s": 4.5, "lifetime_ps": 11, "percent_of_heat": 1.9}, {"branch": 1, "at": "q = (0, 1/15, 1/9)", "equivalent_wavevectors": 4, "frequency_cm-1": 15, "speed_km_per_s": 1.8, "lifetime_ps": 130, "percent_of_heat": 1.8}, {"branch": 1, "at": "q = (1/9, 1/15, 1/9)", "equivalent_wavevectors": 8, "frequency_cm-1": 21, "speed_km_per_s": 2.3, "lifetime_ps": 35, "percent_of_heat": 1.5}], "heat_capacity_weighted_anharmonic_linewidth_percent_of_frequency": 1.9, "cubic_forces_at_classical_thermal_displacements_percent_of_harmonic": 21, "four_phonon_percent_of_heat_carrying_phonons_scattering": 7, "tunnelling_percent_of_conductivity": 4}, "structure": {"cell": {"a": 5.764, "b": 3.572, "c": 6.27}, "sites": [["Pd", "4c", 0.0032, 0.25, 0.191], ["Ge", "4c", 0.1853, 0.25, 0.5786]], "relaxed_in": "r²SCAN", "starting_structure": "a measured one from the Crystallography Open Database"}, "ground_state": {"method": "r²SCAN", "program": "dft", "energy_above_hull_meV_per_atom": 0, "magnetic_order": "none"}, "notes_on_the_results": {"notes": ["The conductivity would be 7% higher without four-phonon scattering, and 1% higher in the relaxation-time approximation.", "Our own correction for the longest sound waves, which phono3py's mesh samples poorly, gives 12% of the conductivity.", "A separate calculation of its harmonic spectrum, by frozen waves, found no imaginary mode at its own wavevectors."]}, "run_times": {"this_property": ["Drawing of randomly displaced supercells: 2 s on 4 vCPUs (AMD EPYC).", "r²SCAN single point, 144 runs: from 11 s (24 atoms, 42 k-points) to 59 s (40 atoms, 4×4×4 k-mesh) on 16 vCPUs (AMD EPYC), summing to 60 min.", "phono3py and FourPhonon, phonon Boltzmann transport with three-phonon scattering and randomly sampled four-phonon processes, after a fit of force constants to given forces (8 atoms, 1,215 three-phonon q-points): 2.9 min on 16 vCPUs (AMD EPYC).", "Together these used 17 vCPU-hours."]}}